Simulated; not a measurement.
{"formula": "Ca3Cm2Sb3O14", "space_group": "P-1", "property": "orbital make-up of the electronic states", "method": {"name": "r²SCAN, with Löwdin's projections of the states", "program": "our DFT code", "known_error": "In our tests on 61 crystals, our DFT code and VASP agreed within 0.05 eV on a centre and 1 point on a share nine times in ten, but another choice of orbitals often changes a share by 10 to 60% of itself, and typically moves a centre by 0.1 eV, or by 0.3 for an early metal's d and 0.7 for a metal's p."}, "notes": ["Our DFT code projects the states on free atoms' orbitals, made orthogonal by Löwdin's method, and our own script averages over energy, so counts and shares are approximate.", "A shell's centre is the mean energy of the middle 80% of its filled states, over all its element's atoms, and its marks are the means around their 10% and 90% points. Its count includes its share of the bonds, so a formally empty shell has one too.", "What a shell has below the lowest energy that is counted, as in the 2s bands of N, O and F, is left out, so its count can be short.", "Energies are from the Fermi level, and states are counted down to −12 eV, or −17 for Sb 5s. A shell may have gaps between its marks, so its centre is a mean and needn't be a level. Weight in a distant band can pull a mark far out, and the centre too.", "In reality the 5f states of Cm are much changed by spin–orbit coupling and by correlation, which are left out, so their figures are only a rough guide.", "Densities of states are of both spins, and are converged to about 5%, except beside narrow peaks and in dips. Those at the Fermi level are averaged over about 0.1 eV, so beside a steep edge they take in its tail.", "The rest of the states lies in shells that aren't named, such as most elements' outer s, or in no orbital, as between the atoms. Most metals' empty p shells aren't projected on, so their neighbours' counts and shares take in part of that weight.", "The empty d shell of Ca is projected on for the shares, and not for the counts.", "The d shells of Ca and Cm are wide enough to take in part of the neighbours' states, so their weight in the filled states and at the Fermi level can be too high.", "These states are calculated without spin–orbit coupling, which would split Sb 5p.", "The remaining notes are on the crystal's structure and ground state.", "Nearly all the compounds of Cm from which the hull is built are copies of like elements' compounds, so a missing competing phase is likelier than usual.", "A partly filled 5f shell has several states in r²SCAN, and a calculation can end in one that is up to 0.1 eV per atom above the lowest, with another gap and another ranking of the magnetic orders. An order of the 5f electrons can distort a crystal far more here than it really does: in our tests it strained a cubic one by 3.5%.", "The ground state's moments on curium are the spins alone, without the orbital moments that spin–orbit coupling brings. The real moments on curium, and their order, may be quite different, or they may vanish.", "r²SCAN can choose the wrong magnetic order in a metal."], "caution": "The crystal's structure or ground state is in some doubt; see the notes after the results.", "structure": {"cell": {"a": 7.379, "b": 7.406, "c": 7.435, "alpha": 60.22, "beta": 60.77, "gamma": 60.55}, "sites": [["Ca", "1a", 0, 0, 0], ["Ca", "1d", 0.5, 0, 0], ["Ca", "1g", 0, 0.5, 0.5], ["Cm", "1e", 0.5, 0.5, 0], ["Cm", "1f", 0.5, 0, 0.5], ["Sb", "1b", 0, 0, 0.5], ["Sb", "1c", 0, 0.5, 0], ["Sb", "1h", 0.5, 0.5, 0.5], ["O", "2i", 0.0912, 0.1858, 0.1863], ["O", "2i", 0.1021, 0.1259, 0.5957], ["O", "2i", 0.1055, 0.593, 0.1248], ["O", "2i", 0.3145, 0.4087, 0.812], ["O", "2i", 0.3178, 0.8156, 0.4108], ["O", "2i", 0.3738, 0.4039, 0.398], ["O", "2i", 0.3925, 0.8517, 0.8823]], "relaxed_in": "r²SCAN", "starting_structure": "a guess, made by putting other elements into another crystal's structure, with its cell estimated from like compounds, by learned potentials and a fit to DFT's volumes"}, "values": {"filled_shells": {"Cm 6d": {"electrons_per_atom": 1.2, "centre_eV": -3.4, "lower_mark_eV": -5.0, "upper_mark_eV": -2.0}, "Cm 5f": {"electrons_per_atom": 7.0, "centre_eV": -1.73, "lower_mark_eV": -3.1, "upper_mark_eV": -0.7}, "Sb 5s": {"electrons_per_atom": 0.7, "centre_eV": -8.59, "lower_mark_eV": -9.7, "upper_mark_eV": -5.8}, "Sb 5p": {"electrons_per_atom": 1.1, "centre_eV": -5.25, "lower_mark_eV": -7.4, "upper_mark_eV": -3.4}, "O 2p": {"electrons_per_atom": 5.1, "centre_eV": -2.87, "lower_mark_eV": -5.6, "upper_mark_eV": -1.3}}, "states_at_the_fermi_level_per_eV_per_atom": 0.049, "mean_states_per_eV_per_atom_in_ranges_from_the_fermi_level": {"−1.5 to 0 eV": 0.51, "−0.3 to 0 eV": 0.14, "0 to 0.3 eV": 0.069, "0 to 1.5 eV": 0.03}, "shares_at_the_fermi_level_percent": {"Cm 5f": 50, "O 2p": 44, "Ca 3d": 1, "Cm 6d": 1, "the rest": 3}, "states_at_the_fermi_level_per_eV_per_atom_of_its_element": {"Ca 3d": 0.005, "Cm 6d": 0.007, "Cm 5f": 0.27, "Sb 5s": 0.0, "Sb 5p": 0.002, "O 2p": 0.034}}, "ground_state": {"method": "r²SCAN", "program": "our DFT code", "energy_above_hull_meV_per_atom": 0, "magnetic_order": "ferromagnetic", "kind_of_order_is_decided_in_this_method": false}, "notes_on_the_results": {"notes": ["Within 1.5 eV of the Fermi level the density of states, per eV and atom and averaged over about 0.1 eV, is highest (1.19) at −1.30 eV. Within 1.5 eV of the Fermi level it is lowest (0.000) at the upper end of that range.", "The remaining notes are on the crystal's structure and ground state.", "The crystal's relaxation began in space group C2/m with 22 atoms in the primitive cell, and didn't keep that symmetry.", "The magnetic order is undecided, since an order that lay near or below parallel spins in rougher runs has no final run on this structure.", "r²SCAN puts the filled 5f levels of curium too high and the empty ones too low, which can close a gap, and then makes its magnetic order unreliable. Such salts are usually insulators, so the real crystal may well have a gap.", "Spin–orbit coupling takes the ground state's density of states at the Fermi level from 0.05 to 0.14 per eV per atom."]}, "run_times": {"this_property": ["Our DFT code, r²SCAN single point with density of states, 2 runs (44 atoms, 108 k-points, 726-point k-mesh for the density of states, spin-polarised): 35 to 37 min each on 16 vCPUs (Intel Xeon).", "Of these, the runs added for the analysis of the shells (methods run: r²SCAN) used 9.3 vCPU-hours.", "Of these, the runs added for the analysis of the Fermi level (methods run: r²SCAN) used 9.8 vCPU-hours.", "A calculation may also rest on runs that weren't added for it."]}}